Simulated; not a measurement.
{"material": "amorphous SiO₂/largely crystalline HfO₂ with an oxide layer of 75% Hg and 25% Ta", "family": "dipole layers between amorphous silica and largely crystalline hafnia", "design": {"dopant": "Hg", "codopant": "Ta", "share": 25}, "added_cations_1e14_per_cm2": {"Hg": 5.44, "Ta": 1.81}, "method": "Learned potentials made this structure. NEP89 quenched the two films, and PET-MAD relaxed them, and then, with every mass set to 25 u, melted the middle of the stack at 5000 K, held it at 3200 K for 4.5 ps, cooled it to 1400 K in 9 ps and then to 100 K, and relaxed it. r²SCAN at 500 eV (PAW, Γ point, dipole correction) then relaxed it for up to 12 steps, towards 0.12 eV/Å. Atoms tagged 0 stayed where the potentials put them, and those tagged 2 moved as one body. The undoped stacks' and crystalline oxides' values were calculated beforehand in the DFT code, with the same PAW files. A threshold shift is the vacuum step of a blank, which is the same stack with a layer of HfO₂, less this stack's.", "check_against_measurements": "This method missed its check: for six elements, differences between mean shifts were 0.32 V off, where 0.25 was allowed and predicting no change gives 0.44. That supports a large change's direction, and not its size. The other quantities are unchecked. No measured shift was compared for Hg.", "limits": "There is no silicon channel, gate metal or fixed charge, and the layer was put at the interface by hand. The potentials have no explicit long-range electrostatics. PET-MAD's energies favour large dipoles more than r²SCAN's do, so it probably exaggerates differences between layers. The slab's free faces can set its gap. The melt's height is fixed by an assumed volume for each oxide, which the added thickness mostly repeats.", "note": "This is one small glass. Its step scatters from glass to glass by 0.6 to 1.2 V, depending on the layer, so only the mean of many is a prediction. A state's shares are as the DFT code divides it among the atoms, and another division would give other shares.", "zero_of_the_shifts": "The blank only adds HfO₂ to HfO₂, which should shift nothing, yet its vacuum step lies 0.26 ± 0.05 V from that of the stack with no layer, for an unknown cause. So the zero of these shifts is unsure by about that much, and those from the blank were mostly more negative than the measured ones.", "left_out_of_the_mean_because": "the gap was under 0.2 eV", "r2SCAN": {"vacuum_step_hafnia_less_silica_eV": -0.598, "slab_gap_eV": 0.021, "highest_filled_state_shares": {"O": 0.36, "Si": 0.02, "Hf": 0.01, "Ta": 0.0, "Hg": 0.62}, "lowest_empty_state_shares": {"O": 0.8, "Si": 0.0, "Hf": 0.04, "Ta": 0.0, "Hg": 0.17}, "threshold_shift_V": -0.368, "largest_force_left_eV_per_angstrom": 0.243, "dopants": {"Hg": {"effective_coordination_number": 3.23, "oxygen_bond_angstrom": 2.286, "share_of_its_oxygens_on_Si": 0.38, "share_of_its_oxygens_on_Hf": 0.57}, "Ta": {"effective_coordination_number": 4.81, "oxygen_bond_angstrom": 1.924, "share_of_its_oxygens_on_Si": 0.3, "share_of_its_oxygens_on_Hf": 0.6}}, "Si_O_Si_bridges": 45, "oxygens_on_one_Si": 6, "O_O_bonds": 0}, "structure_from_the_learned_potentials": {"cell_angstrom": [10.5, 10.5, 29.0], "elements": "O Si Si Si O O O Si O O O O O O O Si O O Si Si O O Si O O Si O O Si O Si O Si O Si O O O Si O O O O O Si Si O O O Si O O O O Si O O Si O O O O O Si O Si O Si Si Si O O O O Hf O O O Hf Hf O Hf O Hf Hf O O Hf O O O O Hf O O O O Hf Hf O O O Hf O O Hf O O O O Hf O Hf Hf O O Hf Hf Hf O O O O O O O O O Hf O O Hf Hf Hf Hf O O O O Hf O O O O O Ta Hg Hg O O O Hg O O O O Hg O O Ta Hg O Hg", "tags": "0001010110010101001110110111000101111000000100001001010101111010110001011212121111122222121211121222222211212221121212112122121111212212112221111111111111111111111", "positions_angstrom": [[7.743, 0.365, 5.481], [9.655, 6.299, 8.1], [7.18, 1.645, 6.356], [8.22, 6.732, 10.896], [1.966, 5.513, 5.683], [2.715, 3.769, 9.616], [10.245, 7.582, 7.314], [2.687, 9.526, 10.233], [10.4, 0.13, 10.833], [6.762, 8.245, 5.286], [7.498, 1.3, 7.934], [0.447, 2.658, 10.572], [8.402, 5.485, 7.449], [4.159, 9.22, 13.583], [0.429, 5.288, 8.021], [10.182, 0.251, 12.486], [3.124, 0.401, 6.707], [3.268, 7.054, 7.445], [1.631, 7.03, 11.862], [2.97, 4.456, 11.026], [6.739, 6.262, 10.45], [9.973, 4.476, 5.729], [5.221, 6.186, 11.004], [4.993, 7.005, 12.355], [5.882, 6.712, 7.274], [9.758, 5.685, 13.078], [8.36, 8.272, 11.344], [7.324, 10.247, 10.024], [1.796, 0.036, 7.577], [5.55, 1.588, 6.156], [4.544, 6.226, 8.032], [1.844, 8.411, 11.072], [3.195, 3.532, 8.124], [9.235, 6.569, 9.633], [0.735, 3.039, 12.127], [0.47, 1.65, 12.922], [8.421, 5.754, 12.176], [1.057, 1.199, 8.472], [6.973, 10.341, 8.483], [4.412, 6.795, 5.147], [4.245, 4.676, 7.649], [9.366, 8.758, 5.295], [4.045, 2.17, 8.232], [4.547, 4.699, 11.322], [7.913, 9.271, 5.875], [8.308, 4.665, 6.052], [7.144, 5.593, 5.248], [2.264, 9.379, 8.623], [2.312, 3.494, 12.174], [2.872, 6.86, 5.867], [5.365, 10.351, 8.125], [4.469, 6.587, 9.602], [7.734, 9.245, 7.524], [4.197, 9.413, 10.816], [6.051, 6.814, 5.662], [2.325, 0.582, 10.61], [7.751, 3.126, 6.026], [7.677, 9.716, 11.525], [0.158, 9.63, 13.503], [2.095, 5.808, 10.929], [9.57, 5.884, 14.643], [1.903, 3.441, 7.112], [9.424, 2.155, 15.098], [0.908, 4.65, 6.589], [0.122, 6.852, 12.347], [4.781, 9.955, 12.269], [0.64, 10.018, 6.606], [0.274, 8.526, 6.115], [4.538, 0.976, 7.274], [0.9, 1.172, 10.079], [1.712, 7.989, 5.477], [8.55, 0.242, 12.435], [8.302, 4.09, 16.8], [2.174, 5.84, 22.032], [10.07, 2.289, 19.656], [10.147, 2.345, 21.825], [0.77, 9.582, 18.06], [2.174, 9.341, 22.035], [4.864, 2.481, 19.658], [4.506, 5.88, 19.752], [6.48, 2.505, 18.358], [7.39, 4.44, 18.661], [0.931, 0.573, 20.171], [3.64, 9.339, 23.432], [6.304, 0.596, 22.33], [7.42, 2.348, 22.033], [4.892, 5.846, 21.848], [6.304, 7.594, 22.331], [6.926, 0.624, 16.418], [4.935, 0.593, 23.805], [5.931, 7.529, 20.157], [7.75, 4.096, 23.849], [10.095, 9.506, 19.722], [8.804, 3.773, 19.738], [0.934, 3.846, 20.15], [7.417, 9.346, 22.035], [2.853, 5.851, 18.269], [3.64, 2.339, 23.432], [8.897, 2.345, 23.413], [10.189, 7.595, 23.78], [7.749, 0.598, 23.848], [10.145, 5.844, 21.825], [3.639, 5.84, 23.43], [4.892, 9.345, 21.849], [0.736, 7.807, 20.071], [2.182, 0.469, 18.198], [2.492, 7.589, 23.848], [8.84, 0.698, 20.105], [2.492, 4.09, 23.848], [4.935, 7.591, 23.805], [1.06, 0.59, 22.313], [6.077, 4.255, 20.24], [1.903, 7.69, 18.438], [1.06, 4.09, 22.31], [3.809, 3.017, 17.794], [2.492, 0.589, 23.853], [4.746, 4.215, 16.312], [8.897, 5.844, 23.413], [2.085, 3.988, 18.56], [3.574, 4.062, 20.065], [10.19, 4.091, 23.781], [8.532, 9.262, 18.561], [10.188, 0.594, 23.781], [4.935, 4.093, 23.806], [3.428, 7.572, 20.044], [4.893, 2.346, 21.849], [6.07, 0.584, 20.204], [5.897, 9.442, 18.156], [4.632, 9.246, 19.741], [0.515, 7.168, 17.066], [2.175, 2.338, 22.034], [9.81, 5.733, 16.625], [1.059, 7.591, 22.31], [8.896, 9.344, 23.413], [7.41, 0.436, 18.643], [7.419, 5.845, 22.033], [8.898, 1.675, 17.772], [2.797, 0.603, 16.229], [7.75, 7.594, 23.847], [6.304, 4.095, 22.331], [10.145, 9.344, 21.825], [8.369, 6.187, 18.053], [1.08, 2.175, 18.126], [3.684, 0.794, 19.52], [0.734, 4.462, 17.024], [4.016, 7.297, 14.126], [3.914, 2.201, 13.784], [7.015, 7.705, 17.919], [5.506, 5.309, 17.916], [4.656, 1.058, 12.346], [6.324, 9.522, 12.328], [1.011, 2.632, 15.568], [10.393, 4.213, 12.782], [4.774, 5.884, 15.084], [6.176, 3.117, 15.585], [3.086, 7.993, 15.634], [1.563, 9.156, 14.879], [2.443, 6.802, 13.256], [3.258, 9.172, 18.208], [7.978, 2.309, 16.214], [7.504, 3.092, 10.402], [3.109, 3.425, 15.186], [4.858, 0.493, 16.27]]}, "structure_after_r2SCAN": {"cell_angstrom": [10.5, 10.5, 29.0], "elements": "O Si Si Si O O O Si O O O O O O O Si O O Si Si O O Si O O Si O O Si O Si O Si O Si O O O Si O O O O O Si Si O O O Si O O O O Si O O Si O O O O O Si O Si O Si Si Si O O O O Hf O O O Hf Hf O Hf O Hf Hf O O Hf O O O O Hf O O O O Hf Hf O O O Hf O O Hf O O O O Hf O Hf Hf O O Hf Hf Hf O O O O O O O O O Hf O O Hf Hf Hf Hf O O O O Hf O O O O O Ta Hg Hg O O O Hg O O O O Hg O O Ta Hg O Hg", "tags": "0001010110010101001110110111000101111000000100001001010101111010110001011212121111122222121211121222222211212221121212112122121111212212112221111111111111111111111", "positions_angstrom": [[7.743, 0.365, 5.481], [9.655, 6.299, 8.1], [7.18, 1.645, 6.356], [8.198, 6.717, 10.89], [1.966, 5.513, 5.683], [2.707, 3.785, 9.612], [10.245, 7.582, 7.314], [2.704, 9.563, 10.217], [10.375, 0.1, 10.768], [6.762, 8.245, 5.286], [7.498, 1.3, 7.934], [0.404, 2.658, 10.524], [8.402, 5.485, 7.449], [4.113, 9.338, 13.549], [0.429, 5.288, 8.021], [10.197, 0.212, 12.419], [3.124, 0.401, 6.707], [3.268, 7.054, 7.445], [1.664, 7.072, 11.86], [2.993, 4.436, 11.029], [6.705, 6.259, 10.5], [9.973, 4.476, 5.729], [5.175, 6.202, 11.003], [4.829, 7.061, 12.302], [5.882, 6.712, 7.274], [9.814, 5.708, 12.98], [8.312, 8.248, 11.381], [7.307, 10.234, 10.031], [1.796, 0.036, 7.577], [5.55, 1.588, 6.156], [4.544, 6.226, 8.032], [1.908, 8.435, 11.062], [3.195, 3.532, 8.124], [9.201, 6.581, 9.621], [0.727, 3.015, 12.07], [0.459, 1.619, 12.846], [8.428, 5.717, 12.155], [1.057, 1.199, 8.472], [6.973, 10.341, 8.483], [4.412, 6.795, 5.147], [4.245, 4.676, 7.649], [9.366, 8.758, 5.295], [4.045, 2.17, 8.232], [4.577, 4.674, 11.319], [7.913, 9.271, 5.875], [8.308, 4.665, 6.052], [7.144, 5.593, 5.248], [2.264, 9.379, 8.623], [2.316, 3.437, 12.135], [2.872, 6.86, 5.867], [5.365, 10.351, 8.125], [4.456, 6.59, 9.594], [7.734, 9.245, 7.524], [4.227, 9.512, 10.782], [6.051, 6.814, 5.662], [2.302, 0.605, 10.616], [7.751, 3.126, 6.026], [7.661, 9.703, 11.525], [0.214, 9.562, 13.371], [2.204, 5.83, 11.005], [9.736, 6.029, 14.531], [1.903, 3.441, 7.112], [9.627, 2.615, 14.894], [0.908, 4.65, 6.589], [0.113, 6.847, 12.15], [4.78, 10.042, 12.238], [0.64, 10.018, 6.606], [0.274, 8.526, 6.115], [4.538, 0.976, 7.274], [0.875, 1.169, 10.059], [1.712, 7.989, 5.477], [8.559, 0.226, 12.421], [8.463, 4.48, 16.605], [2.494, 6.073, 21.756], [10.404, 2.522, 19.384], [10.467, 2.578, 21.55], [1.184, 9.897, 17.715], [2.494, 9.574, 21.759], [5.162, 2.72, 19.414], [4.77, 6.095, 19.488], [6.795, 2.753, 18.103], [7.704, 4.695, 18.521], [1.256, 0.814, 19.882], [3.96, 9.572, 23.156], [6.624, 0.829, 22.055], [7.74, 2.58, 21.757], [5.212, 6.078, 21.572], [6.624, 7.827, 22.055], [7.284, 0.889, 16.163], [5.255, 0.826, 23.529], [6.243, 7.745, 19.871], [8.07, 4.329, 23.573], [10.532, 9.731, 19.406], [9.086, 3.948, 19.563], [1.219, 4.082, 19.894], [7.737, 9.579, 21.76], [3.194, 6.063, 17.94], [3.96, 2.572, 23.157], [9.217, 2.578, 23.137], [10.509, 7.828, 23.504], [8.069, 0.83, 23.572], [10.465, 6.077, 21.55], [3.959, 6.072, 23.154], [5.212, 9.578, 21.573], [1.137, 8.048, 19.684], [2.597, 0.798, 17.848], [2.812, 7.822, 23.573], [9.177, 0.878, 19.793], [2.812, 4.323, 23.572], [5.255, 7.824, 23.53], [1.38, 0.823, 22.038], [6.338, 4.481, 19.993], [2.337, 7.951, 17.98], [1.38, 4.322, 22.035], [4.102, 3.209, 17.591], [2.812, 0.822, 23.578], [4.981, 4.493, 16.152], [9.217, 6.076, 23.137], [2.368, 4.229, 18.325], [3.847, 4.306, 19.818], [10.51, 4.324, 23.505], [8.969, 9.564, 18.122], [10.507, 0.827, 23.505], [5.255, 4.326, 23.531], [3.766, 7.842, 19.707], [5.213, 2.579, 21.574], [6.392, 0.833, 19.913], [6.31, 9.642, 17.935], [4.937, 9.546, 19.477], [0.685, 7.556, 16.771], [2.495, 2.571, 21.759], [10.022, 6.035, 16.501], [1.379, 7.824, 22.035], [9.216, 9.577, 23.137], [7.75, 0.735, 18.372], [7.739, 6.078, 21.758], [9.198, 2.034, 17.532], [3.231, 0.845, 15.922], [8.07, 7.827, 23.572], [6.624, 4.328, 22.056], [10.465, 9.577, 21.55], [8.78, 6.454, 18.135], [1.402, 2.438, 17.825], [3.99, 1.029, 19.31], [0.917, 4.816, 16.948], [3.956, 7.476, 14.112], [3.984, 2.366, 13.777], [7.491, 7.982, 17.954], [5.831, 5.57, 17.705], [4.679, 1.155, 12.334], [6.312, 9.583, 12.356], [1.165, 3.104, 15.296], [10.445, 4.233, 12.721], [4.946, 6.153, 14.976], [6.384, 3.393, 15.361], [3.097, 8.047, 15.722], [1.348, 9.109, 15.013], [2.327, 6.932, 13.347], [3.665, 9.479, 17.904], [8.187, 2.676, 16.018], [6.968, 2.785, 11.864], [3.234, 3.774, 15.062], [5.252, 0.705, 15.987]]}, "run_times": ["melt and quench of 2 cells with the learned potential PET-MAD, 64 runs (163 atoms): 2,090 to 4,747 s each on 4 vCPUs (AMD EPYC, Intel Xeon).", "r²SCAN relaxation, 121 runs (163 atoms): 178 to 1,068 s each on 16 vCPUs (AMD EPYC, Intel Xeon).", "HSE06 single point, 3 runs (163 atoms): 569 to 988 s each on 16 vCPUs (AMD EPYC, Intel Xeon)."]}